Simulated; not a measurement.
{"material": "amorphous SiO₂/largely crystalline HfO₂ with an oxide layer of Cs, at 3.6×10¹⁴ cations/cm²", "family": "thinner and thicker dipole layers between amorphous silica and largely crystalline hafnia", "design": {"dopant": "Cs", "codopant": null, "share": 50, "cations": 4}, "added_cations_1e14_per_cm2": {"Cs": 3.63}, "method": "Learned potentials made this structure. NEP89 quenched the two films, and PET-MAD relaxed them, and then, with every mass set to 25 u, melted the middle of the stack at 5000 K, held it at 3200 K for 4.5 ps, cooled it to 1400 K in 9 ps and then to 100 K, and relaxed it. r²SCAN at 500 eV (PAW, Γ point, dipole correction) then relaxed it for up to 12 steps, towards 0.12 eV/Å. Atoms tagged 0 stayed where the potentials put them, and those tagged 2 moved as one body. The undoped stacks' and crystalline oxides' values were calculated beforehand in the DFT code, with the same PAW files. A threshold shift is the vacuum step of a blank, which is the same stack with a layer of HfO₂, less this stack's. The blank's layer has as many cations as this one. What HSE06 adds to the blank is taken from a blank with eight. No cell was tested for whether bonds still join the silica to the hafnia.", "check_against_measurements": "At this dose the method failed its check. With La, Al and Y, mean shifts from the blank were 0.165 V off, where predicting no shift gives 0.166, though the three came out in the measured order. From the stack with no layer, which wasn't the check's zero, they were 0.05 V off. The measured values were interpolated or scaled from other doses, and the other elements and quantities are unchecked at this one. No measured shift was compared for Cs.", "limits": "There is no silicon channel, gate metal or fixed charge, and the layer was put at the interface by hand. The potentials have no explicit long-range electrostatics. PET-MAD's energies favour large dipoles more than r²SCAN's do, so it probably exaggerates differences between layers. The slab's free faces can set its gap. The melt's height is fixed by an assumed volume for each oxide, which the added thickness mostly repeats.", "note": "This is one small glass. Its step scatters from glass to glass by 0.6 to 1.2 V, depending on the layer, so only the mean of many is a prediction. A state's shares are as the DFT code divides it among the atoms, and another division would give other shares.", "zero_of_the_shifts": "The blank only adds HfO₂ to HfO₂, which should shift nothing, yet its vacuum step lies 0.21 ± 0.05 V from that of the stack with no layer, for an unknown cause. So the zero of these shifts is unsure by about that much, and those from the blank were mostly more negative than the measured ones.", "threshold_shift_of_all_cells_V": {"mean": -1.535, "standard_error": 0.116, "cells": 126, "mean_from_the_stack_with_no_layer": -1.317}, "r2SCAN": {"vacuum_step_hafnia_less_silica_eV": -0.36, "slab_gap_eV": 3.855, "highest_filled_state_shares": {"O": 0.94, "Si": 0.04, "Hf": 0.0, "Cs": 0.02}, "lowest_empty_state_shares": {"O": 0.42, "Si": 0.0, "Hf": 0.58, "Cs": 0.0}, "threshold_shift_V": -2.011, "largest_force_left_eV_per_angstrom": 0.084, "dopants": {"Cs": {"effective_coordination_number": 6.96, "oxygen_bond_angstrom": 3.191, "share_of_its_oxygens_on_Si": 0.58, "share_of_its_oxygens_on_Hf": 0.58}}, "Si_O_Si_bridges": 44, "oxygens_on_one_Si": 8, "O_O_bonds": 0}, "structure_from_the_learned_potentials": {"cell_angstrom": [10.5, 10.5, 29.0], "elements": "O O Si O Si Si Si O O O O Si O O O O O O O Si O Si O Si O Si Si O O Si O Si O O O O O Si O O Si O Si Si O O Si O O O O Si Si O O O Si O Si O O O O O O O O Si O Si Si O O O O O Hf O O Hf Hf Hf O O Hf O O O O O Hf O O Hf Hf Hf Hf O O O O O Hf O Hf O O O Hf O O O O O O O Hf Hf Hf Hf Hf O Hf Hf O O O O O O Hf O O Hf O O O Hf O O Hf O O O Cs Cs Cs Cs O O", "tags": "101011100100100101101010100100100100001110111010000001001110011101100010112121111111211222211212121111211221211222221111112121111111211112211111111111", "positions_angstrom": [[4.924, 6.005, 16.433], [4.858, 1.587, 7.701], [4.898, 6.706, 9.593], [4.294, 5.002, 6.78], [3.82, 2.46, 12.941], [5.471, 1.168, 10.67], [4.294, 7.954, 13.595], [9.667, 4.363, 6.184], [8.791, 8.791, 8.327], [3.948, 1.157, 9.96], [9.619, 6.216, 7.847], [8.195, 3.984, 6.805], [4.22, 5.66, 10.611], [8.882, 0.385, 5.233], [7.023, 5.058, 6.448], [0.365, 3.424, 10.753], [2.601, 3.229, 5.968], [2.258, 5.254, 15.198], [6.472, 2.112, 9.801], [2.325, 1.642, 6.069], [2.253, 5.538, 12.353], [7.65, 1.052, 6.078], [5.4, 8.882, 12.814], [9.894, 7.629, 8.584], [6.306, 10.268, 10.837], [5.708, 5.776, 7.036], [1.197, 8.036, 6.308], [8.331, 3.225, 11.015], [0.794, 8.129, 7.905], [0.125, 5.529, 6.753], [5.674, 7.816, 10.43], [8.999, 10.402, 8.333], [2.305, 1.253, 7.672], [2.686, 8.129, 13.42], [0.942, 1.291, 5.326], [7.701, 0.554, 7.63], [5.988, 5.991, 8.624], [3.509, 1.893, 8.579], [10.291, 7.413, 12.781], [7.877, 8.156, 11.774], [3.829, 5.371, 12.192], [0.524, 9.231, 5.455], [6.36, 8.777, 11.5], [4.223, 7.524, 16.571], [3.682, 1.795, 14.383], [8.339, 3.732, 8.401], [9.583, 4.151, 11.488], [3.242, 3.494, 8.588], [4.696, 9.592, 7.145], [5.389, 7.23, 6.375], [7.774, 2.646, 6.026], [4.857, 0.524, 6.443], [4.173, 8.086, 7.052], [2.372, 2.535, 12.216], [3.883, 7.493, 8.546], [3.593, 0.827, 5.46], [8.062, 2.488, 9.592], [0.556, 8.419, 17.915], [9.261, 7.238, 11.582], [1.544, 5.079, 7.413], [6.196, 0.616, 5.545], [0.151, 1.197, 12.574], [5.026, 1.627, 12.154], [10.028, 7.625, 10.185], [0.556, 6.672, 5.687], [8.982, 1.055, 9.556], [10.217, 3.818, 12.983], [10.387, 0.167, 5.813], [2.803, 8.039, 6.192], [2.924, 4.26, 7.183], [0.736, 2.603, 12.214], [10.269, 0.291, 7.423], [5.062, 2.791, 20.394], [8.576, 1.181, 20.977], [6.162, 4.61, 21.944], [5.253, 1.033, 18.145], [1.887, 6.357, 22.92], [5.16, 6.436, 20.299], [4.407, 3.978, 12.795], [0.762, 6.434, 17.257], [5.816, 6.151, 18.322], [3.342, 4.508, 16.661], [5.018, 3.126, 16.412], [8.566, 8.127, 20.971], [9.572, 1.108, 22.698], [7.486, 9.922, 19.366], [8.1, 0.966, 17.242], [6.16, 1.11, 21.951], [8.358, 2.858, 23.045], [3.217, 8.108, 22.882], [7.05, 6.363, 21.325], [5.713, 0.099, 15.785], [2.753, 10.272, 16.985], [1.887, 9.854, 22.924], [4.126, 8.102, 21.164], [7.051, 2.859, 21.326], [1.599, 2.86, 18.822], [8.356, 6.352, 23.041], [4.538, 8.222, 15.162], [10.039, 6.45, 18.993], [5.238, 8.132, 17.727], [10.094, 10.047, 19.441], [9.574, 4.608, 22.686], [0.315, 7.138, 15.437], [5.764, 2.961, 18.285], [3.213, 1.106, 22.872], [0.136, 2.85, 21.982], [2.784, 7.167, 17.13], [7.051, 9.86, 21.329], [8.513, 4.666, 20.934], [2.832, 6.377, 21.086], [8.356, 9.854, 23.051], [0.135, 6.356, 21.985], [0.134, 9.854, 21.994], [6.16, 8.11, 21.952], [0.847, 4.603, 23.758], [4.062, 4.654, 21.03], [4.085, 0.996, 20.948], [6.7, 10.02, 17.41], [8.886, 4.79, 18.692], [1.396, 6.603, 13.871], [4.49, 4.582, 18.705], [9.572, 8.108, 22.694], [9.143, 8.315, 18.917], [3.215, 4.61, 22.87], [2.692, 2.623, 17.128], [1.867, 4.792, 18.089], [2.605, 9.589, 20.958], [0.553, 1.23, 17.971], [7.518, 6.549, 19.308], [4.071, 1.143, 16.285], [5.054, 9.816, 20.51], [0.847, 1.108, 23.767], [9.122, 1.262, 18.926], [8.074, 8.509, 17.23], [4.676, 6.455, 13.097], [10.09, 3.162, 19.114], [1.886, 2.855, 22.918], [0.846, 8.103, 23.766], [7.007, 4.639, 17.717], [1.56, 10.11, 18.582], [2.656, 1.171, 19.515], [9.746, 5.037, 16.953], [2.501, 3.277, 20.873], [7.934, 6.415, 15.007], [7.43, 2.16, 14.32], [1.646, 9.785, 11.01], [0.144, 10.173, 15.129], [8.947, 5.646, 11.407], [7.509, 2.753, 19.325]]}, "structure_after_r2SCAN": {"cell_angstrom": [10.5, 10.5, 29.0], "elements": "O O Si O Si Si Si O O O O Si O O O O O O O Si O Si O Si O Si Si O O Si O Si O O O O O Si O O Si O Si Si O O Si O O O O Si Si O O O Si O Si O O O O O O O O Si O Si Si O O O O O Hf O O Hf Hf Hf O O Hf O O O O O Hf O O Hf Hf Hf Hf O O O O O Hf O Hf O O O Hf O O O O O O O Hf Hf Hf Hf Hf O Hf Hf O O O O O O Hf O O Hf O O O Hf O O Hf O O O Cs Cs Cs Cs O O", "tags": "101011100100100101101010100100100100001110111010000001001110011101100010112121111111211222211212121111211221211222221111112121111111211112211111111111", "positions_angstrom": [[5.404, 6.983, 16.382], [4.858, 1.587, 7.701], [5.0, 6.852, 9.59], [4.294, 5.002, 6.78], [4.036, 2.851, 12.944], [5.541, 1.355, 10.672], [4.499, 8.425, 13.556], [9.667, 4.363, 6.184], [8.791, 8.791, 8.327], [4.008, 1.242, 9.983], [9.619, 6.216, 7.847], [8.195, 3.984, 6.805], [4.355, 6.003, 10.77], [8.882, 0.385, 5.233], [7.023, 5.058, 6.448], [0.555, 3.723, 10.622], [2.601, 3.229, 5.968], [2.56, 6.162, 15.333], [6.513, 2.307, 9.787], [2.325, 1.642, 6.069], [2.422, 5.921, 12.542], [7.65, 1.052, 6.078], [5.644, 9.14, 12.662], [9.894, 7.629, 8.584], [6.44, 10.486, 10.74], [5.708, 5.776, 7.036], [1.197, 8.036, 6.308], [8.508, 3.286, 10.982], [0.794, 8.129, 7.905], [0.125, 5.529, 6.753], [5.852, 8.061, 10.209], [8.999, 10.402, 8.333], [2.305, 1.253, 7.672], [2.928, 8.652, 13.234], [0.942, 1.291, 5.326], [7.701, 0.554, 7.63], [5.988, 5.991, 8.624], [3.509, 1.893, 8.579], [10.392, 7.633, 12.779], [8.01, 8.278, 11.655], [3.992, 5.753, 12.362], [0.524, 9.231, 5.455], [6.54, 8.973, 11.336], [4.666, 8.482, 16.518], [3.885, 2.344, 14.447], [8.339, 3.732, 8.401], [9.744, 4.216, 11.482], [3.242, 3.494, 8.588], [4.696, 9.592, 7.145], [5.389, 7.23, 6.375], [7.774, 2.646, 6.026], [4.857, 0.524, 6.443], [4.173, 8.086, 7.052], [2.622, 2.972, 12.18], [3.883, 7.493, 8.546], [3.593, 0.827, 5.46], [8.124, 2.538, 9.597], [1.082, 9.422, 17.948], [9.373, 7.316, 11.601], [1.544, 5.079, 7.413], [6.196, 0.616, 5.545], [0.69, 1.221, 12.002], [5.15, 1.913, 12.138], [10.102, 7.58, 10.163], [0.556, 6.672, 5.687], [8.988, 1.078, 9.536], [10.404, 3.662, 12.89], [10.387, 0.167, 5.813], [2.803, 8.039, 6.192], [2.924, 4.26, 7.183], [1.036, 2.737, 11.942], [10.269, 0.291, 7.423], [5.594, 3.899, 20.365], [9.108, 2.264, 20.936], [6.695, 5.709, 21.904], [5.761, 2.065, 18.178], [2.42, 7.456, 22.88], [5.678, 7.518, 20.26], [4.67, 4.353, 12.833], [1.247, 7.442, 17.253], [6.302, 7.216, 18.282], [3.8, 5.52, 16.73], [5.461, 4.105, 16.378], [9.088, 9.198, 20.934], [10.105, 2.207, 22.658], [7.984, 10.99, 19.329], [8.575, 2.035, 17.187], [6.693, 2.209, 21.911], [8.891, 3.957, 23.005], [3.75, 9.207, 22.842], [7.583, 7.462, 21.285], [6.129, 1.055, 15.803], [3.272, 11.191, 17.156], [2.42, 10.953, 22.884], [4.649, 9.185, 21.128], [7.584, 3.958, 21.286], [2.069, 3.885, 18.876], [8.889, 7.451, 23.001], [4.725, 9.058, 15.024], [10.529, 7.455, 18.979], [5.738, 9.155, 17.58], [10.556, 11.064, 19.438], [10.107, 5.707, 22.645], [0.786, 8.181, 15.418], [6.252, 4.01, 18.242], [3.746, 2.205, 22.831], [0.668, 3.949, 21.942], [3.303, 8.041, 17.204], [7.583, 10.959, 21.289], [9.029, 5.752, 20.892], [3.352, 7.465, 21.059], [8.889, 10.953, 23.011], [0.668, 7.455, 21.945], [0.667, 10.953, 21.954], [6.693, 9.209, 21.912], [1.38, 5.702, 23.718], [4.587, 5.752, 21.003], [4.644, 2.123, 20.917], [7.209, 11.072, 17.389], [9.361, 5.818, 18.647], [1.62, 7.257, 13.904], [4.977, 5.646, 18.67], [10.105, 9.207, 22.654], [9.646, 9.333, 18.877], [3.748, 5.709, 22.83], [3.209, 3.621, 17.219], [2.31, 5.786, 18.134], [3.051, 10.57, 20.866], [1.067, 2.24, 18.039], [8.013, 7.644, 19.248], [4.488, 2.07, 16.385], [5.556, 10.912, 20.512], [1.38, 2.207, 23.727], [9.62, 2.302, 18.876], [8.593, 9.578, 17.185], [4.811, 6.846, 13.292], [10.556, 4.208, 19.085], [2.419, 3.954, 22.878], [1.379, 9.202, 23.726], [7.469, 5.69, 17.688], [2.046, 11.097, 18.745], [3.148, 2.225, 19.581], [10.204, 6.086, 16.904], [3.03, 4.368, 20.862], [8.3, 7.535, 15.072], [7.571, 3.182, 14.3], [1.876, 9.636, 10.64], [0.812, 11.182, 15.103], [9.079, 5.705, 11.59], [8.008, 3.81, 19.28]]}, "run_times": ["melt and quench of 2 cells with the learned potential PET-MAD, 64 runs (150 atoms): 2,106 to 4,467 s each on 4 vCPUs (AMD EPYC, Intel Xeon).", "r²SCAN relaxation, 127 runs (150 atoms): 109 to 1,030 s each on 16 vCPUs (AMD EPYC, Intel Xeon).", "HSE06 single point, 4 runs (150 atoms): 405 to 669 s each on 16 vCPUs (AMD EPYC, Intel Xeon)."]}